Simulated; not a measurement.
{"formula": "Ag2SnTeO6", "space_group": "C2/m", "property": "relaxed structure and formation energy", "method": {"name": "r²SCAN", "program": "our DFT code", "known_error": "On oxides and halides in our tests, it missed measured formation enthalpies by 0.07 eV per atom and volumes by 1% on average. Its competing phases and elements may have used any of our builds. Put on one zero, their energies agreed within 0.13 meV per atom in nine of ten, but about one magnetic run in fifty ended in another state."}, "notes": ["A learned potential took the relaxation's first steps, and DFT finished it. No distortion of lower symmetry was looked for, except any that an order of spins or orbitals brings, so the crystal may be unstable against one.", "The values with spin–orbit coupling rest on a further run, with no atom moved. All the others leave it out. In our tests on six compounds, our DFT code and VASP differed by 0.01 eV per atom on average in the coupling's effect on the formation energy.", "The hull is built from a list of measured and predicted phases of these elements, in the same method. Most of those were relaxed by a learned potential and then loosely by DFT, which in a few left the potential's cell as it was.", "In our tests the cohesive energies of 22 transition metals missed by 0.4 eV per atom on average, and a compound carries its elements' errors in proportion.", "A label such as O1 counts that element's sites, in the structure's order.", "Our list of phases has no other structure of this formula, so none was compared.", "Its two gaps alone don't show whether spin–orbit coupling has inverted the bands.", "r²SCAN puts Cu's and Ag's filled d levels too high, so such a compound's gap is typically 0.8 to 1.5 eV too narrow, and can close."], "caution": "Some of these results are doubtful; see the notes after them.", "values": {"formation_energy_eV_per_atom": -0.965, "energy_above_hull_meV_per_atom": 71, "cohesive_energy_eV_per_atom": 3.8, "band_gap_eV": 0.09, "gap_is_direct": false, "least_direct_gap_eV": 0.19, "density_g_per_cm3": 7.72, "volume_Å3_per_atom": 12.0, "magnetic_order": "none", "formation_energy_with_spin_orbit_eV_per_atom": -0.954, "band_gap_with_spin_orbit_eV": 0.06, "least_direct_gap_with_spin_orbit_eV": 0.17, "dimensions_of_bonding": 3, "is_polar": false, "nearest_neighbours_Å": {"Te–O": 1.94, "Sn–O": 2.07, "Ag–O": 2.28}, "neighbours": {"Ag": "7 O (5 at 2.28 to 2.49 and 2 at 2.85 Å) [4 more O at 3.06 to 3.08 Å]", "Sn": "6 O (4 at 2.07 and 2 at 2.08 Å) [SnO₆ octahedron]", "Te": "6 O at 1.94 Å [TeO₆ octahedron]", "O1": "1 Te at 1.94 Å, 1 Sn at 2.08 Å and 3 Ag (1 at 2.28 and 2 at 2.85 Å)", "O2": "1 Te at 1.94 Å, 1 Sn at 2.07 Å (Te–O–Sn 157°) and 2 Ag at 2.48 and 2.49 Å"}, "shortest_distances_of_other_pairs_Å": {"Ag–Sn": 3.35, "Ag–Ag": 3.88}, "lowest_mixture_of_other_formulas": [{"formula": "Ag2TeO4", "space_group": "C2/c", "share_of_atoms": 0.7, "formation_energy_eV_per_atom": -0.679, "structure_is_from": "the Materials Project"}, {"formula": "SnO2", "space_group": "P4_2/mnm", "share_of_atoms": 0.3, "formation_energy_eV_per_atom": -1.869, "structure_is_from": "the Materials Project"}], "energy_above_that_mixture_meV_per_atom": 71}, "structure": {"cell": {"a": 9.539, "b": 5.59, "c": 5.535, "beta": 125.55}, "sites": [["Ag", "4i", 0.2501, 0, 0.7571], ["Sn", "2a", 0, 0, 0], ["Te", "2d", 0, 0.5, 0.5], ["O", "4i", 0.2589, 0, 0.3538], ["O", "8j", 0.0507, 0.2573, 0.7903]], "relaxed_in": "r²SCAN", "before_relaxation": {"source": "a calculated one from the Alexandria database", "space_group": "C2/m", "cell": {"a": 9.671, "b": 5.7, "c": 5.614, "beta": 125.44}, "sites": [["Ag", "4i", 0.2501, 0, 0.7607], ["Sn", "2a", 0, 0, 0], ["Te", "2d", 0, 0.5, 0.5], ["O", "4i", 0.2589, 0, 0.3629], ["O", "8j", 0.0559, 0.257, 0.7951]]}}, "notes_on_the_results": {"notes": ["With a gap as narrow as this crystal's, r²SCAN can put the wrong valley lowest, as it does in Ge.", "Through its 7 O, Ag shares edges with 4 Ag, 3 Sn and 3 Te, and corners with 2 Ag, 1 Sn and 1 Te. Through its 6 O, Sn shares edges with 6 Ag, and corners with 2 Ag and 6 Te. Through its 6 O, Te shares edges with 6 Ag, and corners with 2 Ag and 6 Sn.", "The formation energy is relative to fcc Ag, grey Sn, trigonal Te and O₂ molecules.", "No lower state came from starting with parallel or opposed spins.", "The band gap is indirect, from a point near k = (0.89, 0, −0.18) to Γ. The least direct gap lies at Γ. Here k is in the reciprocal axes of the conventional cell."]}, "run_times": {"relaxation_and_ground_state": ["The learned potential PET-MAD, first guess at the structure, which DFT may not use (10 atoms): 13 s on 4 vCPUs (Intel Xeon).", "Our DFT code, r²SCAN single point, 8 runs (10 atoms): from 7 s (144 k-points, light settings) to 50 s (144 k-points, spin-polarised, light settings) on 4 vCPUs, summing to 2.4 min.", "Our DFT code, r²SCAN single point, 5 runs: from 7 s (20 atoms, 81 k-points, spin-polarised, light settings) to 10 s (10 atoms, 9×9×9 k-mesh) on 16 vCPUs (AMD EPYC), summing to 42 s.", "Our DFT code, r²SCAN relaxation (10 atoms, 300 k-points, 6 steps): 8 s on 16 vCPUs (AMD EPYC).", "Our DFT code, r²SCAN single point with band energies (10 atoms, 7×7×7 k-mesh, bands at 477 k-points): 12 s on 16 vCPUs (AMD EPYC).", "Our DFT code, r²SCAN single point with band energies (10 atoms, 7×7×7 k-mesh, bands at 16 k-points): 18 s on 4 vCPUs (AMD EPYC).", "Our DFT code, r²SCAN+SOC single point with band energies, 2 runs (10 atoms, 6×6×6 k-mesh): 15 s (bands at 13 k-points) and 15 s (with a search for the band edges over many further k-points) on 16 vCPUs (AMD EPYC).", "Together these used 36 vCPU-minutes."]}}